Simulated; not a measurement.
{"formula": "MgZnSe2", "space_group": "P-4m2", "property": "point defect", "of": {"defect": "Al on Mg's site"}, "method": {"name": "HSE06 supercell at one k-point, with the atoms relaxed from where r²SCAN+rVV10 left them after a search in PBEsol, and corrected for its size, with r²SCAN+rVV10's changes of energy in a larger supercell of 96 atoms", "program": "VASP 6.6.1, with our DFT code for the band gap and the permittivities, and pydefect 0.10.1 for the correction", "known_error": "Twenty donors' levels were 0.13 eV from measured ones on average, but the eight deeper than 0.1 eV were 0.3 off and the worst 1.2; those tests had no larger supercell and no relaxation in the hybrid."}, "notes": ["Charges from +1 to −1 were calculated, in a supercell of 48 atoms whose images lie 10.8 Å apart. There, at one mean-value k-point, away from Γ, VASP relaxed eight defect structures with PBEsol, and then, with r²SCAN+rVV10, the best at each charge that the defect held. A relaxation stops, often at its first step in the second functional, once it is predicted to gain under 4 meV more in the first or 8 meV in the second, and that gain is counted. One that runs out of steps may have up to 50 meV left. The size correction (after Kumagai and Oba) uses a static permittivity of 7.8 to 8.1 by axis.", "A DX centre isn't ruled out, since the search has missed that deep state of charge −1 in other such donors. Only the nearest neighbours are listed, so longer bonds may be left out.", "The remaining notes are on the crystal's structure and ground state.", "The gap in r²SCAN+rVV10 is typically 20 to 30% too narrow, by our tests."], "caution": "Some of these results are doubtful; see the notes after them.", "structure": {"cell": {"a": 4.08, "c": 5.817}, "sites": [["Mg", "1a", 0, 0, 0], ["Zn", "1c", 0.5, 0.5, 0.5], ["Se", "2g", 0, 0.5, 0.2629]], "relaxed_in": "r²SCAN+rVV10", "starting_structure": "an ordered model of a disordered alloy, made by putting other elements into a structure from the Materials Project or the Crystallography Open Database and relaxing it with the learned potential PET-OMat"}, "values": {"host_band_gap_eV": 2.94, "stable_charges": [1, 0], "further_charges_may_be_stable": true, "transition_levels": [{"charges": "+1/0", "above_valence_band_eV": 2.9, "below_conduction_band_eV": 0.04, "kind": "shallow donor"}]}, "ground_state": {"method": "r²SCAN+rVV10", "program": "our DFT code", "energy_above_hull_meV_per_atom": 30, "magnetic_order": "none"}, "notes_on_the_results": {"notes": ["VASP then relaxed the perfect cell and three of the defect's structures in HSE06, on the same lattice but without dispersion forces. The perfect cell's atoms moved by up to 0.01 Å, which gained 0.00 eV, and the defect's structures were given the same moves beforehand. The valence-band top is the perfect cell's highest level, moved by r²SCAN's step from its k-point to the true top, and the gap of 2.9 eV is HSE06's by our DFT code.", "With r²SCAN+rVV10, VASP also relaxed the states that are stable or nearly so in a larger supercell, of 96 atoms whose images lie 14.2 Å apart, and corrected them likewise. That changed their energies by −0.02 eV at +1. HSE06 wasn't run in that cell, and its energies at those charges are given the same changes.", "As the Fermi level rises through the gap, the defect's charge goes from +1 to 0. (+1/0) is shallow: no deeper state of its electron was found, and a hydrogen-like model with a calculated band mass of 0.18 free-electron masses binds it by roughly 0.038 eV. No negative state was found to be stable in the gap (though the crossing (+1/−1) lies only 0.36 eV inside the conduction band).", "Counting from the valence-band top, the study from r²SCAN+rVV10's energies, in the same gap, has (+1/0) shallow, about 0.038 eV from the conduction-band bottom by a hydrogen-like model.", "At a charge of +1, it has 4 Se at 2.41 Å, where Mg had 4 Se at 2.55 Å.", "At a charge of −1 it can rearrange, but the best such structure that was found misses being stable by 0.76 eV where it comes nearest: it has 4 Se at 2.46 to 2.79 Å and 1 Zn at 2.50 Å, where Mg had 4 Se at 2.55 Å, and lies 0.7 Å off the site, and one Zn atom has moved 1.3 Å towards the defect's site.", "In HSE06 some of the charge is in a band at a charge of 0, so that state is left out.", "The defect's own relaxation in HSE06 gained 0.00 eV at +1 and 0.01 eV at −1.", "These further numbers aren't settled. A state at a charge of 0 isn't counted, since some of the charge is in a band. If it is counted, then by HSE06's own states, at +1, 0 and −1, (+1/0) lies 0.64 eV inside the conduction band. The energy of so spread an electron depends on the cell. At its one k-point, the perfect crystal's lowest empty level lies 1.04 eV above the conduction-band bottom, and the electron gains up to 0.11 eV by exchange with itself.", "A shallow level's depth isn't the hybrid's own, since the model takes its mass and permittivity from the study in r²SCAN. HSE06 often makes so wide a gap too narrow, by a few tenths of an eV or, in the widest, by over 2 eV, so levels may lie further from one edge or both than is given, and one just inside the true gap may be missed.", "The remaining notes are on the crystal's structure and ground state.", "Another structure of this formula, one from Alexandria in space group Pna2_1, lies 6 meV per atom below the crystal."]}, "run_times": {"this_property": ["Our DFT code, r²SCAN single point, 2 runs (4 atoms): 5 s (96 k-points) and 6 s (392 k-points) on 4 vCPUs (AMD EPYC).", "Our DFT code, r²SCAN single point with band energies, 3 runs (4 atoms): from 4 s (96 k-points, bands at 3 k-points) to 8 s (96 k-points, bands at 78 k-points) on 4 vCPUs (AMD EPYC), summing to 17 s.", "Our DFT code, HSE06 single point with band energies (4 atoms, 108 k-points, bands at 1 k-point): 15 s on 16 vCPUs (AMD EPYC).", "Our DFT code, r²SCAN DFPT Γ-point phonons, permittivity and Born charges with their ground state (4 atoms, 150 k-points, further k-points of its own for the field's response): 31 s on 4 vCPUs (AMD EPYC).", "pydefect, finite-size charge corrections, 13 runs: 2 to 3 s each on 4 vCPUs, summing to 29 s.", "Its runs, timed or not, include those on the perfect crystal, and the semilocal search for the defect's structures."]}}